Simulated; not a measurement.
{"material": "amorphous SiO₂/largely crystalline HfO₂ with an oxide layer of 50% B and 50% Sr", "family": "dipole layers between amorphous silica and largely crystalline hafnia", "design": {"dopant": "B", "codopant": "Sr", "share": 50}, "added_cations_1e14_per_cm2": {"B": 3.63, "Sr": 3.63}, "method": "Learned potentials made this structure. NEP89 quenched the two films, and PET-MAD relaxed them, and then, with every mass set to 25 u, melted the middle of the stack at 5000 K, held it at 3200 K for 4.5 ps, cooled it to 1400 K in 9 ps and then to 100 K, and relaxed it. r²SCAN at 500 eV (PAW, Γ point, dipole correction) then relaxed it for up to 12 steps, towards 0.12 eV/Å. Atoms tagged 0 stayed where the potentials put them, and those tagged 2 moved as one body. The undoped stacks' and crystalline oxides' values were calculated beforehand in the DFT code, with the same PAW files. A threshold shift is the vacuum step of a blank, which is the same stack with a layer of HfO₂, less this stack's.", "check_against_measurements": "This method missed its check: for six elements, differences between mean shifts were 0.32 V off, where 0.25 was allowed and predicting no change gives 0.44. That supports a large change's direction, and not its size. The other quantities are unchecked. No measured shift was compared for B. Measured with Sr alone, in other stacks: the most negative of five caps of unknown dose (Kirsch et al., Applied Physics Letters, 2008), whose shifts were 0.25 to 0.6 V in size (Sivasubramani et al., VLSI Symposium 2007).", "limits": "There is no silicon channel, gate metal or fixed charge, and the layer was put at the interface by hand. The potentials have no explicit long-range electrostatics. PET-MAD's energies favour large dipoles more than r²SCAN's do, so it probably exaggerates differences between layers. The slab's free faces can set its gap. The melt's height is fixed by an assumed volume for each oxide, which the added thickness mostly repeats.", "note": "This is one small glass. Its step scatters from glass to glass by 0.6 to 1.2 V, depending on the layer, so only the mean of many is a prediction. A state's shares are as the DFT code divides it among the atoms, and another division would give other shares.", "zero_of_the_shifts": "The blank only adds HfO₂ to HfO₂, which should shift nothing, yet its vacuum step lies 0.26 ± 0.05 V from that of the stack with no layer, for an unknown cause. So the zero of these shifts is unsure by about that much, and those from the blank were mostly more negative than the measured ones.", "threshold_shift_of_all_cells_V": {"mean": -0.779, "standard_error": 0.09, "cells": 127, "mean_from_the_stack_with_no_layer": -0.516}, "r2SCAN": {"vacuum_step_hafnia_less_silica_eV": -0.849, "slab_gap_eV": 4.421, "highest_filled_state_shares": {"O": 0.95, "Si": 0.02, "Hf": 0.0, "B": 0.0, "Sr": 0.02}, "lowest_empty_state_shares": {"O": 0.52, "Si": 0.06, "Hf": 0.26, "B": 0.01, "Sr": 0.15}, "threshold_shift_V": -0.428, "largest_force_left_eV_per_angstrom": 0.638, "dopants": {"B": {"effective_coordination_number": 2.77, "oxygen_bond_angstrom": 1.358, "share_of_its_oxygens_on_Si": 0.22, "share_of_its_oxygens_on_Hf": 0.44}, "Sr": {"effective_coordination_number": 4.49, "oxygen_bond_angstrom": 2.498, "share_of_its_oxygens_on_Si": 0.54, "share_of_its_oxygens_on_Hf": 0.54}}, "Si_O_Si_bridges": 43, "oxygens_on_one_Si": 10, "O_O_bonds": 0}, "structure_from_the_learned_potentials": {"cell_angstrom": [10.5, 10.5, 29.0], "elements": "O O O O O O Si O Si Si Si O O O O O Si Si Si O O O O O O Si Si Si O O O Si O O O O Si O O O O Si O O O O Si Si O O Si Si O O Si O O O O O Si Si Si Si O O O Si O O O Si O O Hf O O Hf Hf Hf O O O Hf O O O O Hf O O O Hf O O Hf O O O O Hf O Hf O O Hf O O O O O O Hf Hf Hf O Hf Hf O O O Hf Hf O Hf O O O Hf O Hf O O O O O O O O Hf Hf O O Hf B Sr B O B O O O O Sr O B Sr O O Sr O O", "tags": "010001100100101110101101100111011110100001101111011100001100000110101010222211121121122122122121222111221222211122111111122211121211212121222211111111111111111111", "positions_angstrom": [[2.609, 7.785, 8.3], [8.372, 5.325, 11.599], [5.663, 5.964, 8.517], [4.306, 8.141, 6.352], [8.296, 1.01, 6.189], [8.795, 8.275, 11.881], [9.092, 9.851, 12.242], [8.242, 5.737, 7.512], [5.286, 4.387, 8.451], [8.816, 3.797, 11.203], [10.488, 8.053, 6.466], [6.395, 3.799, 7.442], [3.271, 3.33, 11.665], [2.153, 3.563, 5.732], [5.27, 3.785, 9.967], [1.294, 9.86, 9.349], [2.212, 4.603, 11.667], [8.825, 5.439, 6.026], [1.29, 8.254, 9.103], [3.838, 4.085, 7.789], [4.248, 1.432, 9.764], [3.022, 6.001, 11.69], [0.274, 1.742, 6.022], [9.868, 3.209, 12.27], [7.68, 0.255, 12.556], [6.728, 1.001, 6.519], [0.624, 3.317, 6.266], [5.59, 1.93, 16.213], [7.737, 7.045, 9.779], [9.874, 10.093, 13.642], [6.477, 1.127, 8.147], [5.43, 0.456, 9.18], [1.284, 4.683, 13.007], [6.414, 0.168, 10.45], [5.451, 1.957, 12.023], [6.797, 8.0, 7.536], [0.48, 3.46, 9.396], [1.538, 8.068, 5.948], [9.853, 0.628, 8.216], [2.889, 5.972, 6.277], [6.051, 10.086, 6.095], [2.445, 7.547, 11.713], [0.833, 1.935, 9.849], [4.785, 4.361, 5.372], [5.573, 2.173, 17.889], [1.409, 4.453, 10.267], [4.494, 2.646, 10.852], [0.163, 0.478, 9.613], [9.567, 6.902, 5.728], [9.434, 3.819, 9.72], [6.882, 1.283, 11.55], [7.893, 6.931, 11.389], [9.976, 4.324, 5.696], [4.895, 9.647, 8.417], [7.15, 6.618, 8.329], [6.222, 2.207, 5.535], [6.007, 3.168, 15.29], [1.274, 7.57, 10.558], [7.487, 4.775, 5.263], [0.604, 3.731, 7.821], [3.409, 4.463, 6.255], [5.507, 8.925, 7.098], [6.265, 3.812, 5.821], [10.403, 3.97, 13.648], [3.585, 8.622, 11.648], [0.049, 7.833, 8.118], [9.765, 0.053, 10.924], [2.859, 7.511, 6.717], [9.068, 4.648, 14.258], [9.984, 9.557, 6.117], [7.678, 2.626, 11.156], [9.77, 0.587, 6.61], [8.88, 3.582, 21.723], [1.887, 8.833, 21.73], [7.13, 10.247, 22.208], [3.63, 1.187, 23.737], [0.08, 4.683, 20.032], [3.569, 0.772, 18.203], [1.843, 3.35, 19.558], [5.382, 2.334, 23.311], [0.256, 7.438, 19.586], [2.354, 7.488, 17.716], [3.636, 8.878, 23.688], [0.109, 0.692, 18.203], [8.75, 7.166, 18.083], [1.883, 6.111, 21.92], [7.133, 6.438, 23.732], [1.87, 4.815, 18.146], [7.132, 4.997, 22.207], [1.883, 3.584, 21.726], [5.463, 7.24, 18.07], [5.385, 3.58, 21.724], [3.631, 10.246, 22.212], [7.116, 7.456, 19.996], [8.882, 8.831, 21.726], [7.099, 6.056, 18.576], [0.133, 6.438, 23.735], [5.38, 0.86, 21.922], [7.132, 1.188, 23.733], [10.256, 0.385, 15.942], [10.422, 5.91, 18.294], [0.157, 9.962, 19.998], [8.881, 2.335, 23.308], [3.633, 3.629, 23.682], [3.618, 7.444, 19.837], [1.884, 7.582, 23.312], [1.882, 0.861, 21.922], [0.131, 1.189, 23.735], [3.634, 6.436, 23.733], [3.658, 4.706, 20.05], [3.644, 2.208, 19.634], [8.863, 9.95, 18.144], [0.132, 10.248, 22.211], [3.632, 4.997, 22.206], [8.9, 8.585, 19.604], [4.034, 1.388, 16.162], [5.415, 3.349, 19.619], [3.768, 5.98, 18.378], [7.155, 4.704, 20.108], [1.903, 10.055, 18.069], [6.81, 0.835, 16.223], [5.383, 7.583, 23.308], [1.882, 2.334, 23.31], [0.131, 8.879, 23.686], [5.359, 8.642, 19.61], [3.587, 9.997, 20.047], [7.144, 2.158, 19.822], [8.882, 0.858, 21.92], [1.946, 8.666, 19.578], [5.38, 8.832, 21.723], [7.177, 0.683, 18.337], [0.134, 2.147, 19.734], [5.383, 6.109, 21.918], [8.791, 4.663, 18.074], [7.13, 8.88, 23.683], [1.801, 2.062, 17.852], [7.132, 3.631, 23.684], [7.138, 9.946, 20.047], [0.129, 3.63, 23.681], [0.132, 4.998, 22.208], [8.883, 7.583, 23.311], [8.883, 6.11, 21.92], [5.32, 10.099, 18.193], [8.891, 3.269, 19.588], [0.015, 10.079, 14.904], [8.706, 2.342, 15.528], [3.822, 6.639, 15.32], [8.884, 1.955, 17.931], [1.653, 8.157, 14.375], [0.582, 6.529, 16.449], [5.456, 4.758, 18.188], [2.499, 7.424, 15.309], [3.698, 5.648, 16.225], [6.661, 5.192, 14.017], [6.618, 6.999, 12.328], [1.74, 7.154, 16.554], [5.382, 8.856, 13.009], [0.466, 2.967, 14.759], [4.797, 7.009, 14.535], [2.456, 3.406, 15.888], [1.576, 7.802, 13.106], [1.018, 9.121, 15.057]]}, "structure_after_r2SCAN": {"cell_angstrom": [10.5, 10.5, 29.0], "elements": "O O O O O O Si O Si Si Si O O O O O Si Si Si O O O O O O Si Si Si O O O Si O O O O Si O O O O Si O O O O Si Si O O Si Si O O Si O O O O O Si Si Si Si O O O Si O O O Si O O Hf O O Hf Hf Hf O O O Hf O O O O Hf O O O Hf O O Hf O O O O Hf O Hf O O Hf O O O O O O Hf Hf Hf O Hf Hf O O O Hf Hf O Hf O O O Hf O Hf O O O O O O O O Hf Hf O O Hf B Sr B O B O O O O Sr O B Sr O O Sr O O", "tags": "010001100100101110101101100111011110100001101111011100001100000110101010222211121121122122122121222111221222211122111111122211121211212121222211111111111111111111", "positions_angstrom": [[2.609, 7.785, 8.3], [8.666, 5.287, 11.489], [5.663, 5.964, 8.517], [4.306, 8.141, 6.352], [8.296, 1.01, 6.189], [8.717, 8.223, 11.822], [9.094, 9.773, 12.148], [8.242, 5.737, 7.512], [5.286, 4.387, 8.451], [8.894, 3.706, 11.163], [10.488, 8.053, 6.466], [6.395, 3.799, 7.442], [3.198, 3.209, 11.612], [2.153, 3.563, 5.732], [5.248, 3.752, 9.961], [1.309, 9.822, 9.353], [2.15, 4.49, 11.647], [8.825, 5.439, 6.026], [1.295, 8.226, 9.095], [3.838, 4.085, 7.789], [4.244, 1.383, 9.739], [3.042, 5.831, 11.614], [0.274, 1.742, 6.022], [10.035, 3.027, 12.068], [7.762, 0.263, 12.56], [6.728, 1.001, 6.519], [0.624, 3.317, 6.266], [5.656, 1.097, 15.829], [7.732, 6.986, 9.779], [9.996, 9.841, 13.485], [6.477, 1.127, 8.147], [5.455, 0.437, 9.186], [1.269, 4.541, 13.024], [6.472, 0.206, 10.446], [5.405, 1.925, 12.016], [6.797, 8.0, 7.536], [0.453, 3.372, 9.372], [1.538, 8.068, 5.948], [9.853, 0.628, 8.216], [2.889, 5.972, 6.277], [6.051, 10.086, 6.095], [2.614, 7.412, 11.554], [0.924, 1.873, 9.794], [4.785, 4.361, 5.372], [5.603, 1.276, 17.503], [1.291, 4.413, 10.276], [4.463, 2.592, 10.82], [0.192, 0.448, 9.586], [9.567, 6.902, 5.728], [9.359, 3.547, 9.63], [6.875, 1.279, 11.604], [7.954, 6.794, 11.37], [9.976, 4.324, 5.696], [4.895, 9.647, 8.417], [7.15, 6.618, 8.329], [6.222, 2.207, 5.535], [6.056, 2.403, 14.992], [1.338, 7.479, 10.508], [7.487, 4.775, 5.263], [0.604, 3.731, 7.821], [3.409, 4.463, 6.255], [5.507, 8.925, 7.098], [6.265, 3.812, 5.821], [10.421, 3.661, 13.55], [3.821, 8.398, 11.427], [0.049, 7.833, 8.118], [9.757, 0.009, 10.858], [2.859, 7.511, 6.717], [8.981, 4.154, 14.103], [9.984, 9.557, 6.117], [7.61, 2.71, 11.37], [9.77, 0.587, 6.61], [8.943, 2.671, 21.32], [1.95, 7.922, 21.327], [7.193, 9.336, 21.806], [3.693, 0.276, 23.334], [0.145, 3.796, 19.627], [3.649, -0.117, 17.828], [1.932, 2.461, 19.171], [5.445, 1.423, 22.908], [0.276, 6.552, 19.223], [2.242, 6.54, 17.399], [3.698, 7.967, 23.285], [0.192, -0.151, 17.856], [8.804, 6.272, 17.682], [1.946, 5.2, 21.518], [7.196, 5.526, 23.33], [1.953, 3.906, 17.746], [7.194, 4.085, 21.804], [1.945, 2.672, 21.323], [5.515, 6.358, 17.656], [5.448, 2.669, 21.321], [3.694, 9.335, 21.809], [7.169, 6.557, 19.589], [8.944, 7.92, 21.324], [7.149, 5.169, 18.175], [0.196, 5.526, 23.332], [5.443, -0.052, 21.52], [7.195, 0.277, 23.33], [10.436, -0.1, 15.753], [10.479, 5.022, 17.922], [0.216, 9.066, 19.612], [8.944, 1.423, 22.905], [3.696, 2.718, 23.279], [3.673, 6.558, 19.424], [1.947, 6.671, 22.91], [1.945, -0.05, 21.519], [0.194, 0.278, 23.332], [3.697, 5.524, 23.33], [3.714, 3.817, 19.649], [3.732, 1.305, 19.279], [8.943, 9.066, 17.728], [0.195, 9.337, 21.808], [3.695, 4.085, 21.804], [8.956, 7.697, 19.193], [4.127, 0.491, 15.718], [5.472, 2.461, 19.22], [3.801, 5.107, 17.989], [7.214, 3.808, 19.695], [1.974, 9.167, 17.683], [6.895, 0.02, 15.802], [5.446, 6.672, 22.906], [1.945, 1.423, 22.908], [0.194, 7.968, 23.283], [5.421, 7.755, 19.196], [3.662, 9.1, 19.632], [7.181, 1.261, 19.434], [8.945, -0.053, 21.517], [1.981, 7.779, 19.186], [5.443, 7.92, 21.321], [7.252, -0.201, 17.937], [0.209, 1.282, 19.356], [5.446, 5.198, 21.515], [8.853, 3.765, 17.664], [7.192, 7.969, 23.28], [1.93, 1.183, 17.495], [7.195, 2.72, 23.282], [7.201, 9.049, 19.63], [0.192, 2.719, 23.279], [0.195, 4.087, 21.805], [8.946, 6.672, 22.909], [8.946, 5.199, 21.518], [5.398, 9.196, 17.766], [8.938, 2.385, 19.202], [0.046, 9.55, 14.735], [8.751, 1.747, 15.242], [3.75, 5.988, 14.984], [8.919, 1.081, 17.597], [1.617, 7.657, 14.232], [0.574, 5.544, 16.018], [5.487, 3.874, 17.776], [2.394, 6.741, 15.03], [3.662, 4.918, 15.8], [6.568, 4.636, 13.778], [6.709, 6.672, 12.341], [1.669, 6.249, 16.2], [5.405, 8.466, 13.112], [0.484, 2.538, 14.535], [4.724, 6.463, 14.266], [2.564, 2.59, 15.534], [1.795, 7.778, 12.932], [0.746, 8.369, 14.962]]}, "run_times": ["melt and quench of 2 cells with the learned potential PET-MAD, 64 runs (162 atoms): 2,868 to 6,389 s each on 4 vCPUs (AMD EPYC).", "r²SCAN relaxation, 128 runs (162 atoms): 114 to 1,656 s each on 16 vCPUs (AMD EPYC, Intel Xeon).", "HSE06 single point, 4 runs (162 atoms): 556 to 766 s each on 16 vCPUs (AMD EPYC, Intel Xeon)."]}